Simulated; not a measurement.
{"formula": "Ba2Au3Al", "space_group": "Pmm2", "property": "orbital make-up of the electronic states", "method": {"name": "r²SCAN, with Löwdin's projections of the states", "program": "our DFT code", "known_error": "In our tests on 61 crystals, our DFT code and VASP agreed within 0.05 eV on a centre and 1 point on a share nine times in ten, but another choice of orbitals often changes a share by 10 to 60% of itself, and typically moves a centre by 0.1 eV, or by 0.3 for an early metal's d and 0.7 for a metal's p."}, "notes": ["Our DFT code projects the states on free atoms' orbitals, made orthogonal by Löwdin's method, and our own script averages over energy, so counts and shares are approximate.", "A shell's centre is the mean energy of the middle 80% of its filled states, over all its element's atoms, and its marks are the means around their 10% and 90% points. Its count includes its share of the bonds, so a formally empty shell has one too.", "Energies are from the Fermi level, and states are counted down to −12 eV, or −17 for Ba 5p and Al 3p. A shell may have gaps between its marks, so its centre is a mean and needn't be a level. Weight in a distant band can pull a mark far out, and the centre too.", "Densities of states are of both spins, and are converged to about 5%, except beside narrow peaks and in dips. Those at the Fermi level are averaged over about 0.1 eV, so beside a steep edge they take in its tail.", "The rest of the states lies in shells that aren't named, such as most elements' outer s, or in no orbital, as between the atoms. Most metals' empty p shells aren't projected on, so their neighbours' counts and shares take in part of that weight.", "The empty d shell of Ba is projected on for the shares, and not for the counts.", "The d shell of Ba is wide enough to take in part of the neighbours' states, so its weight at the Fermi level can be too high.", "These states are calculated without spin–orbit coupling, which would split Au 5d and Ba 5p."], "values": {"filled_shells": {"Ba 5p": {"electrons_per_atom": 6.0, "centre_eV": -13.92, "lower_mark_eV": -14.1, "upper_mark_eV": -13.6}, "Au 5d": {"electrons_per_atom": 9.8, "centre_eV": -4.7, "lower_mark_eV": -5.6, "upper_mark_eV": -3.7}, "Al 3p": {"electrons_per_atom": 2.6, "centre_eV": -2.32, "lower_mark_eV": -6.7, "upper_mark_eV": -0.2}}, "states_at_the_fermi_level_per_eV_per_atom": 0.58, "mean_states_per_eV_per_atom_in_ranges_from_the_fermi_level": {"−1.5 to 0 eV": 0.33, "−0.3 to 0 eV": 0.52, "0 to 0.3 eV": 0.65, "0 to 1.5 eV": 0.71}, "shares_at_the_fermi_level_percent": {"Ba 5d": 36, "Al 3p": 31, "Au 5d": 6, "the rest": 27}, "states_at_the_fermi_level_per_eV_per_atom_of_its_element": {"Ba 5d": 0.62, "Au 5d": 0.065, "Al 3p": 1.09}}, "structure": {"cell": {"a": 4.427, "b": 4.705, "c": 8.2}, "sites": [["Ba", "1a", 0, 0, 0], ["Ba", "1b", 0, 0.5, 0.471], ["Au", "1c", 0.5, 0, 0.3264], ["Au", "1c", 0.5, 0, 0.6764], ["Au", "1d", 0.5, 0.5, 0.1193], ["Al", "1d", 0.5, 0.5, 0.8054]], "relaxed_in": "r²SCAN", "starting_structure": "a calculated one from the Alexandria database"}, "ground_state": {"method": "r²SCAN", "program": "our DFT code", "energy_above_hull_meV_per_atom": 43, "magnetic_order": "none"}, "notes_on_the_results": {"notes": ["Within 1.5 eV of the Fermi level the density of states, per eV and atom and averaged over about 0.1 eV, is highest (0.89) at +1.15 eV. Within 1.5 eV of the Fermi level it is lowest (0.16) at −1.10 eV."]}, "run_times": {"this_property": ["Our DFT code, r²SCAN single point with density of states, 2 runs (6 atoms, 320 k-points, 1,680-point k-mesh for the density of states): 24 to 28 s each on 16 vCPUs (AMD EPYC).", "Of these, the runs added for the analysis of the shells (methods run: r²SCAN) used 7.5 vCPU-minutes.", "Of these, the runs added for the analysis of the Fermi level (methods run: r²SCAN) used 6.4 vCPU-minutes.", "A calculation may also rest on runs that weren't added for it."]}}